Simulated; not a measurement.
{"formula": "RbPO3", "space_group": "P2_1/c", "property": "Seebeck coefficient against doping and temperature", "of": {"carriers": "electrons"}, "method": {"name": "Boltzmann equation at a constant relaxation time, on HSE06's bands with spin–orbit coupling, as our own script fitted them to its levels and r²SCAN's", "program": "The DFT code and BoltzTraP2 26.3.1", "known_error": "In our only tests with gaps over 1 eV in r²SCAN, on three oxides and TiCoSb, whose gaps reach 2.2 eV, it fell short of all 14 measured coefficients, typically by a third. Our checks add no k-points between the lines that a note describes, so a value can occasionally be off by several times what they show, above all where many bands cross near an edge, as in a supercell."}, "notes": ["Each mass is that of one parabolic band with as many electrons and the same conductivity or Seebeck coefficient.", "The values without an axis are for grains of all orientations side by side. In so low a symmetry the axes are the conductivity's principal ones, which are found anew at each doping and temperature.", "While one sign of carrier conducts, the coefficient depends on how the relaxation time changes with energy, and not on its length. The second set of values has scattering in proportion to the density of states, which in doped crystals missed measurements by more, nearly always falling short, and sometimes had the wrong sign.", "The highest power factor is sought among the dopings of 10¹⁷ to 10²¹ per cm³ that give the coefficient the carriers' own sign, and leave the Fermi level within 0.5 eV of the gap.", "Doping only moves the Fermi level in the static crystal's bands, which is crude at 10²¹ per cm³. Phonon drag and polarons are left out, and whether the crystal can be so doped or so heated isn't calculated.", "The remaining notes are on the crystal's structure and ground state.", "The gap in r²SCAN is typically 20 to 30% too narrow, by our tests."], "caution": "Some of these results are doubtful; see the notes after them.", "values": {"net_doping_per_cm3": [1e+18, 1e+19, 1e+20, 1e+21], "seebeck_coefficient_microvolt_per_K": {"300 K": [-399, -208, -66, null], "600 K": [-488, -293, -120, null], "900 K": [-541, -344, -161, null]}, "seebeck_coefficient_with_scattering_by_density_of_states_microvolt_per_K": {"300 K": [-355, -169, -43, null], "600 K": [-443, -249, -85, null], "900 K": [-494, -298, -120, null]}, "seebeck_coefficient_by_axis_microvolt_per_K": {"best conducting": {"300 K": [-399, -208, -66, null], "600 K": [-488, -293, -120, null], "900 K": [-541, -344, -161, null]}, "second": {"300 K": [-399, -208, -66, null], "600 K": [-488, -293, -120, null], "900 K": [-541, -344, -161, null]}, "third": {"300 K": [-399, -208, -66, null], "600 K": [-488, -293, -120, null], "900 K": [-541, -345, -161, null]}}, "conductivity_over_relaxation_time_1e18_per_ohm_m_s": {"300 K": [0.058, 0.58, 5.6, null], "600 K": [0.057, 0.57, 5.6, null], "900 K": [0.056, 0.56, 5.5, null]}, "conductivity_over_relaxation_time_by_axis_1e18_per_ohm_m_s": {"best conducting": {"300 K": [0.059, 0.59, 5.7, null], "600 K": [0.058, 0.58, 5.6, null], "900 K": [0.057, 0.56, 5.5, null]}, "second": {"300 K": [0.058, 0.58, 5.6, null], "600 K": [0.057, 0.57, 5.6, null], "900 K": [0.056, 0.56, 5.5, null]}, "third": {"300 K": [0.058, 0.58, 5.6, null], "600 K": [0.057, 0.56, 5.5, null], "900 K": [0.056, 0.55, 5.4, null]}}, "fermi_level_above_the_conduction_band_bottom_eV": {"300 K": [-0.05, 0.01, 0.16, null], "600 K": [-0.16, -0.04, 0.14, null], "900 K": [-0.29, -0.11, 0.12, null]}, "conductivity_mass_in_electron_masses": {"300 K": [0.48, 0.49, 0.5, null], "600 K": [0.49, 0.49, 0.51, null], "900 K": [0.5, 0.5, 0.51, null]}, "seebeck_mass_in_electron_masses": {"300 K": [0.48, 0.48, 0.48, null], "600 K": [0.48, 0.48, 0.48, null], "900 K": [0.48, 0.48, 0.49, null]}, "highest_power_factor_over_relaxation_time_1e10_W_per_m_K2_s": {"300 K": 2.9, "600 K": 8.0, "900 K": 14}, "doping_at_that_power_factor_per_cm3": {"300 K": 3e+19, "600 K": 8e+19, "900 K": 1e+20}, "seebeck_coefficient_at_that_power_factor_microvolt_per_K": {"300 K": -134, "600 K": -132, "900 K": -137}, "gap_of_these_bands_eV": 7.14}, "structure": {"cell": {"a": 6.49, "b": 4.234, "c": 13.142, "beta": 113.26}, "sites": [["Rb", "4e", 0.186, 0.1393, 0.4084], ["P", "4e", 0.3607, 0.507, 0.679], ["O", "4e", 0.1516, 0.1432, 0.1767], ["O", "4e", 0.3647, 0.6596, 0.5779], ["O", "4e", 0.4349, 0.7447, 0.2811]], "relaxed_in": "r²SCAN", "starting_structure": "a measured one from the Crystallography Open Database"}, "ground_state": {"method": "r²SCAN", "program": "dft", "energy_above_hull_meV_per_atom": 0, "magnetic_order": "none"}, "notes_on_the_results": {"notes": ["The bands are r²SCAN's, corrected by a fit to HSE06's own levels at 36 k-points. Near the edges the fit misses a point that is left out of it by about 1 meV, on average.", "The bands have a gap of 7.14 eV, against a gap of 6.06 eV in r²SCAN with spin–orbit coupling.", "The sums count the calculated bands' states within 1.2 eV of the band edges, with BoltzTraP2's limit on the Fermi function's argument (fd._FD_XMAX) set to 60. For the second set, our script finds the mean squared velocity at each energy in bins of 0.005 meV, on up to eight randomly shifted k-meshes.", "BoltzTraP2 interpolated the bands from 722 k-points that symmetry leaves distinct, and misses further points near the edges by about 1 meV. The crystal's lattice planes lie up to 12.1 Å apart, so each k-point near a band edge was put on a line of 16 across the zone, at right angles to those planes. As a check, the sums were repeated with lines of half as many, and with a Fourier series that is smoother from one line to the next, each time with other random shifts. That changes the given tables of Seebeck coefficients and conductivities by 1% or less, with a coefficient's size taken as at least 86 μV/K and at most 500.", "A null Seebeck coefficient at one doping is where the Fermi level would lie over 0.5 eV beyond the gap, which wasn't calculated."]}, "run_times": {"this_property": ["r²SCAN+SOC single point with band energies, 4 runs (20 atoms, 36 k-points): from 30 s (bands at 6 k-points) to 2.6 min (bands at 73 k-points) on 16 vCPUs (Intel Xeon), summing to 4.9 min.", "Gaussian-process model of a hybrid's correction to the bands, 3 runs: 2 s each on 4 vCPUs (AMD EPYC), summing to 6 s.", "HSE06+SOC single point with band energies, 2 runs (20 atoms, 12 k-points, light settings): 1.9 min (bands at 12 k-points) and 2.2 min (bands at 18 k-points) on 16 vCPUs (Intel Xeon).", "r²SCAN+SOC single point with band energies, 5 runs (20 atoms, 36 k-points, bands at 118 k-points): 46 s to 1.8 min each on 16 vCPUs (Intel Xeon), summing to 6.1 min.", "BoltzTraP2, band interpolation and Boltzmann transport, 3 runs (20 atoms, 14 bands): from 24 s (368 irreducible k-points) to 34 s (722 irreducible k-points) on 4 vCPUs (AMD EPYC), summing to 85 s.", "Together these used 4.2 vCPU-hours."]}}